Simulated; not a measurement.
{"series": "Films of Al2Y (C15) with diffuse faces", "what_changes": "the face and the current's direction", "about": "These values are gathered from the members' own records, and the series may have further members that aren't given here. A pair of members is compared in the methods that have both. The methods disagree on it if two put it in opposite orders, each by more than any stated margin, and it's otherwise too close to tell if one is within that margin. Signs are counted likewise. A percentage is null where the mean size is within the margin. Agreement between methods doesn't show that they're right.", "quantities": [{"quantity": "the resistivity at 10 nm and 295 K, in µΩ cm", "methods_and_checks": ["Plane-wave PAW DFT, on perfect crystals, each at its functional's own 0 K lattice. Each film or square line is a flawless single crystal at 295 K, with the bulk's bands, and with walls that are assumed to scatter every electron diffusely. Grain boundaries, liners, surface states and confinement are left out, so the narrowest widths only show that model's limit. It's solved in the relaxation-time approximation, in which each state takes the transport time of the nearest patch of the Fermi surface in the bulk's full Boltzmann solution for scattering by phonons. A mean is over 192 evenly spread orientations, as for long grains in series. This model passed its lab check on elemental metals' films. With diffuse faces the main method differed from 16 measured rises in resistivity of thin single-crystal films, of 6 elemental metals and nearly all from one laboratory, by 39% on average (12 too low), where our limit for passing is 50%, and gave about half of the one magnet's. It differed from 12 less certain values by a factor of 1.5 on average. An earlier study of this model missed a stricter limit on more films. Lines are unchecked. No compound has a firm check. The indices count a conventional cell whose a, b and c are 7.85, 7.85 and 7.85 Å."], "members": [{"member": "(001), with the current along [110]", "r²SCAN": 37.2, "PBEsol": 43.3, "RPBE": 40.2, "r²SCAN with spin–orbit coupling": 37.2}, {"member": "(001), with the current at right angles to [110]", "r²SCAN": 37.2, "PBEsol": 43.3, "RPBE": 40.2, "r²SCAN with spin–orbit coupling": 37.2}, {"member": "(110), with the current along [1-10]", "r²SCAN": 36.6, "PBEsol": 42.8, "RPBE": 40.1, "r²SCAN with spin–orbit coupling": 36.6}, {"member": "(110), with the current at right angles to [1-10]", "r²SCAN": 38.2, "PBEsol": 44.0, "RPBE": 41.1, "r²SCAN with spin–orbit coupling": 38.2}, {"member": "(111), with the current along [10-1]", "r²SCAN": 36.2, "PBEsol": 42.4, "RPBE": 39.5, "r²SCAN with spin–orbit coupling": 36.2}, {"member": "(111), with the current at right angles to [10-1]", "r²SCAN": 36.2, "PBEsol": 42.4, "RPBE": 39.5, "r²SCAN with spin–orbit coupling": 36.2}], "agreement": {"margin": 0.4, "all methods": {"on_each_member's_sign": {"agree": 6, "disagree": 0}, "on_each_pair's_order": {"agree": 9, "disagree": 0, "too_close_to_tell": 6}}, "PBEsol against r²SCAN": {"on_each_member's_sign": {"agree": 6, "disagree": 0}, "on_each_pair's_order": {"agree": 11, "disagree": 0, "too_close_to_tell": 4}, "mean_difference": 6.1, "mean_absolute_difference_as_percent_of_the_mean_size": 16.5, "mean_absolute_difference_in_changes_between_members_as_percent_of_their_mean_size": 17.6}, "RPBE against r²SCAN": {"on_each_member's_sign": {"agree": 6, "disagree": 0}, "on_each_pair's_order": {"agree": 9, "disagree": 0, "too_close_to_tell": 6}, "mean_difference": 3.17, "mean_absolute_difference_as_percent_of_the_mean_size": 8.6, "mean_absolute_difference_in_changes_between_members_as_percent_of_their_mean_size": 30.9}, "r²SCAN with spin–orbit coupling against r²SCAN": {"on_each_member's_sign": {"agree": 6, "disagree": 0}, "on_each_pair's_order": {"agree": 11, "disagree": 0, "too_close_to_tell": 4}, "mean_difference": 0.0, "mean_absolute_difference_as_percent_of_the_mean_size": 0.0, "mean_absolute_difference_in_changes_between_members_as_percent_of_their_mean_size": 0.0}}}]}